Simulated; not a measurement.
{"formula": "Ca2BiVO6", "space_group": "Cmc2_1", "property": "phonon spectrum", "method": {"name": "harmonic phonons by finite displacements in r²SCAN", "program": "The DFT code for the forces and phonopy 4.13 for the interpolation, with our own scripts for the force constants and sums", "known_error": "In our tests of r²SCAN on insulators without moments, the highest optical frequency at Γ, without any longitudinal shift, was typically 1.3% from the measured one (91 crystals) and the entropy at 298 K 1.2% (62), with nine in ten within about 6 and 4%, but one soft polar mode was 30% too low."}, "notes": ["The force constants are from frozen waves at 6 distinct wavevectors, on a superlattice that is at least 11 Å across.", "The LO–TO splitting is from Born charges and ε∞ found by perturbation theory with r²SCAN.", "The optical frequencies at Γ are without the shift of the longitudinal modes.", "The sums over the modes are given whether or not the crystal survives to each temperature, and leave out anharmonicity and thermal expansion.", "An instability between the calculated wavevectors could be missed, as could a weak one to a uniform strain.", "The Debye temperature is that of a Debye spectrum with the same mean frequency, and can lie far from the usual one, which rests on the sound waves.", "The dispersion's lines are in the reciprocal axes of the conventional cell, and run from Γ up to the wave that doubles the primitive cell. A point with * is interpolated, which is least sure for the lowest branches, and can make a real mode imaginary. At ζ = 0 the longitudinal modes have their shift for that direction.", "Wavevectors q are in the reciprocal axes of the conventional cell. After ≡ comes the shortest equivalent one.", "The vibrations are calculated without spin–orbit coupling, which can shift them with such heavy atoms."], "structure": {"cell": {"a": 8.877, "b": 11.937, "c": 5.545}, "sites": [["Ca", "8b", 0.1965, 0.1064, 0], ["Bi", "4a", 0, 0.4099, 0.0139], ["V", "4a", 0, 0.1836, 0.4523], ["O", "4a", 0, 0.0534, 0.3216], ["O", "4a", 0, 0.1825, 0.7621], ["O", "8b", 0.1525, 0.496, 0.7532], ["O", "8b", 0.1559, 0.2475, 0.3343]], "relaxed_in": "r²SCAN", "starting_structure": "a calculated one from the Materials Project"}, "values": {"has_imaginary_modes": false, "highest_frequency_cm-1": 876, "optical_frequencies_at_gamma_cm-1": [71, 84, 101, 106, 123, 125, 131, 135, 140, 142, 150, 150, 152, 156, 178, 181, 183, 187, 219, 219, 231, 236, 236, 250, 262, 268, 271, 286, 291, 312, 313, 321, 329, 349, 354, 360, 363, 366, 376, 398, 400, 405, 418, 449, 472, 474, 492, 524, 565, 793, 794, 800, 818, 833, 848, 849, 859], "highest_longitudinal_frequency_at_gamma_cm-1": 876, "frequencies_at_zone_boundary_cm-1": {"q = (1, 0, 0) ≡ (0, 1, 0)": [30, 50, 50, 64, 74, 90, 91, 111, 113, 114, 117, 128, 147, 150, 159, 168, 175, 175, 178, 206, 212, 219, 227, 230, 236, 247, 257, 261, 264, 269, 288, 295, 314, 316, 327, 332, 351, 358, 363, 374, 375, 377, 391, 415, 416, 429, 445, 451, 483, 492, 546, 570, 800, 801, 803, 826, 846, 851, 853, 870], "q = (1/2, 1/2, 0)": [49, 51, 64, 67, 78, 81, 95, 115, 121, 125, 136, 137, 143, 147, 156, 157, 171, 172, 179, 189, 203, 222, 229, 232, 237, 240, 248, 253, 270, 280, 283, 296, 316, 320, 323, 333, 344, 360, 367, 370, 374, 381, 402, 407, 417, 439, 440, 463, 473, 496, 533, 568, 795, 798, 811, 836, 845, 851, 856, 864], "q = (1, 0, 1/2)": [52, 52, 71, 71, 85, 85, 106, 106, 128, 128, 130, 130, 153, 153, 155, 155, 165, 165, 196, 196, 203, 203, 222, 222, 249, 249, 262, 262, 271, 271, 333, 333, 334, 334, 347, 347, 362, 362, 370, 370, 385, 385, 409, 409, 412, 412, 453, 453, 485, 485, 520, 520, 805, 805, 826, 826, 848, 848, 865, 865], "q = (0, 0, 1/2)": [57, 57, 63, 63, 105, 105, 116, 116, 124, 124, 137, 137, 150, 150, 156, 156, 168, 168, 195, 195, 198, 198, 207, 207, 222, 222, 264, 264, 279, 279, 320, 320, 329, 329, 349, 349, 370, 370, 375, 375, 378, 378, 408, 408, 414, 414, 460, 460, 495, 495, 520, 520, 811, 811, 824, 824, 848, 848, 865, 865], "q = (1/2, 1/2, 1/2)": [59, 59, 67, 67, 98, 98, 114, 114, 125, 125, 133, 133, 144, 144, 160, 160, 169, 169, 194, 194, 206, 206, 210, 210, 236, 236, 263, 263, 272, 272, 319, 319, 338, 338, 349, 349, 369, 369, 377, 377, 387, 387, 400, 400, 414, 414, 451, 451, 495, 495, 518, 518, 808, 808, 816, 816, 849, 849, 870, 870]}, "dispersion_cm-1": {"(ζ, 0, 0)": {"ζ = 0": [0, 0, 0, 71, 84, 103, 106, 123, 125, 131, 135, 140, 142, 150, 150, 152, 160, 181, 183, 187, 190, 219, 219, 231, 236, 243, 250, 262, 271, 286, 291, 295, 312, 313, 321, 329, 349, 354, 360, 363, 375, 390, 398, 405, 418, 437, 449, 472, 492, 498, 524, 565, 793, 794, 818, 833, 849, 849, 859, 864], "ζ = 1/2*": [35, 46, 67, 68, 76, 88, 98, 115, 120, 123, 132, 137, 147, 147, 156, 161, 170, 171, 175, 197, 209, 211, 223, 233, 236, 240, 254, 254, 266, 276, 289, 297, 313, 315, 328, 328, 356, 356, 362, 371, 372, 391, 394, 405, 430, 433, 441, 465, 468, 497, 538, 566, 793, 798, 811, 842, 844, 851, 855, 863], "ζ = 1": [30, 50, 50, 64, 74, 90, 91, 111, 113, 114, 117, 128, 147, 150, 159, 168, 175, 175, 178, 206, 212, 219, 227, 230, 236, 247, 257, 261, 264, 269, 288, 295, 314, 316, 327, 332, 351, 358, 363, 374, 375, 377, 391, 415, 416, 429, 445, 451, 483, 492, 546, 570, 800, 801, 803, 826, 846, 851, 853, 870]}, "(0, ζ, 0)": {"ζ = 0": [0, 0, 0, 71, 84, 101, 109, 123, 131, 135, 137, 140, 142, 150, 152, 154, 156, 178, 183, 187, 210, 219, 219, 236, 236, 236, 251, 268, 268, 271, 286, 291, 312, 313, 324, 329, 349, 354, 363, 366, 376, 379, 398, 400, 405, 436, 449, 474, 488, 492, 524, 576, 794, 800, 818, 833, 849, 849, 855, 860], "ζ = 1/2*": [19, 34, 52, 65, 76, 82, 102, 118, 123, 124, 128, 135, 142, 151, 153, 162, 162, 181, 184, 205, 208, 211, 228, 232, 238, 249, 249, 262, 266, 271, 287, 293, 313, 318, 318, 336, 352, 352, 363, 373, 376, 377, 390, 409, 410, 433, 448, 463, 485, 493, 534, 574, 796, 800, 810, 831, 848, 851, 853, 865], "ζ = 1": [30, 50, 50, 64, 74, 90, 91, 111, 113, 114, 117, 128, 147, 150, 159, 168, 175, 175, 178, 206, 212, 219, 227, 230, 236, 247, 257, 261, 264, 269, 288, 295, 314, 316, 327, 332, 351, 358, 363, 374, 375, 377, 391, 415, 416, 429, 445, 451, 483, 492, 546, 570, 800, 801, 803, 826, 846, 851, 853, 870]}, "(0, 0, ζ)": {"ζ = 0": [0, 0, 0, 71, 90, 101, 106, 123, 125, 131, 135, 140, 143, 150, 152, 154, 156, 178, 181, 183, 189, 219, 225, 231, 236, 236, 250, 262, 268, 285, 288, 291, 313, 316, 321, 348, 354, 360, 363, 366, 376, 398, 400, 405, 418, 449, 462, 472, 474, 492, 524, 565, 793, 800, 818, 833, 847, 849, 859, 876], "ζ = 1/4*": [37, 38, 68, 69, 95, 107, 107, 114, 126, 130, 135, 141, 142, 145, 149, 156, 161, 180, 188, 188, 190, 200, 217, 228, 228, 236, 253, 268, 276, 277, 313, 314, 318, 322, 323, 353, 356, 362, 366, 369, 376, 401, 403, 404, 404, 437, 467, 478, 479, 481, 518, 551, 798, 807, 826, 833, 841, 848, 859, 875], "ζ = 1/2": [57, 57, 63, 63, 105, 105, 116, 116, 124, 124, 137, 137, 150, 150, 156, 156, 168, 168, 195, 195, 198, 198, 207, 207, 222, 222, 264, 264, 279, 279, 320, 320, 329, 329, 349, 349, 370, 370, 375, 375, 378, 378, 408, 408, 414, 414, 460, 460, 495, 495, 520, 520, 811, 811, 824, 824, 848, 848, 865, 865]}}, "density_of_states": {"bin_width_cm-1": 50, "percent_of_modes": [2, 8, 13, 11, 10, 8, 9, 11, 7, 6, 2, 1, 0, 0, 0, 1, 8, 4]}, "mean_frequency_cm-1": 339, "mean_frequency_by_element_cm-1": {"Ca": 209, "Bi": 115, "V": 420, "O": 405}, "debye_temperature_of_the_mean_frequency_K": 649, "widest_gap_cm-1": 217, "branch_groups": [{"branches": 50, "range_cm-1": [0, 498], "kinetic_energy_percent": {"O": 56, "Ca": 24, "Bi": 12}}, {"branches": 2, "range_cm-1": [513, 576], "kinetic_energy_percent": {"O": 95}}, {"branches": 8, "range_cm-1": [793, 876], "kinetic_energy_percent": {"O": 74, "V": 25}}], "zero_point_energy_meV_per_atom": 63.0, "vibrational_free_energy_meV_per_atom": {"50 K": 63, "100 K": 61, "200 K": 49, "298 K": 30, "600 K": -65, "1000 K": -246}, "vibrational_entropy_J_per_K_mol_atoms": {"50 K": 1.9, "100 K": 6.2, "200 K": 15.0, "298 K": 22.1, "600 K": 37.3, "1000 K": 49.4}, "isochoric_heat_capacity_J_per_K_mol_atoms": {"50 K": 3.7, "100 K": 9.2, "200 K": 16.1, "298 K": 19.5, "600 K": 23.2, "1000 K": 24.3}, "isochoric_specific_heat_at_298_K_J_per_g_K": 0.448, "mean_on_site_force_constant_N_per_m": {"Ca": 122, "Bi": 246, "V": 811, "O": 203}, "rms_displacement_along_one_axis_at_298_K_Å": {"Ca": 0.1, "Bi": 0.083, "V": 0.082, "O": 0.106}, "rms_displacement_along_one_axis_at_0_K_Å": {"Ca": 0.05, "Bi": 0.031, "V": 0.04, "O": 0.062}, "rms_displacement_by_axis_at_298_K_Å": {"Ca": {"a": 0.095, "b": 0.114, "c": 0.088}, "Bi": {"a": 0.093, "b": 0.079, "c": 0.075}, "V": {"a": 0.089, "b": 0.083, "c": 0.072}, "O": {"a": 0.109, "b": 0.112, "c": 0.097}}}, "ground_state": {"method": "r²SCAN", "program": "dft", "energy_above_hull_meV_per_atom": 0, "magnetic_order": "none"}, "notes_on_the_results": {"notes": ["The zone's boundary is listed only where a wave doubles the cell. The softest mode there has 50% of its kinetic energy on Ca, 28% on O and 14% on V. O moves furthest.", "The remaining notes are on the crystal's structure and ground state.", "Without spin–orbit coupling, a wide gap in r²SCAN of an oxide of Bi is typically within about 10% of the measured edge of absorption."]}, "run_times": {"this_property": ["r²SCAN single point (20 atoms, 64 k-points): 30 s on 4 vCPUs (AMD EPYC).", "r²SCAN single point, 145 runs: from 10 s (20 atoms, 64 k-points) to 64 s (40 atoms, 32 k-points) on 16 vCPUs (AMD EPYC), summing to 63 min.", "r²SCAN DFPT permittivity and Born charges with their ground state (20 atoms, 36 k-points, further k-points of its own for the field's response): 95 s on 4 vCPUs (Intel Xeon Platinum 8175M).", "phonopy, phonon spectrum and thermal properties from given force constants (20 atoms): 4 s on 4 vCPUs (AMD EPYC).", "phonopy, phonon density of states from given force constants (20 atoms): 2 s on 4 vCPUs (AMD EPYC).", "phonopy, phonon dispersion from given force constants (20 atoms): 2 s on 4 vCPUs (AMD EPYC).", "Together these used 17 vCPU-hours."]}}